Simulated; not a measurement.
{"formula": "C20H26O16Zn2", "space_group": "P-1", "property": "surface energy and band edges", "of": {"face": "(1 -1 0)", "termination": "O (out of ZnC3HO2), with H at 0.71 Å, C at 0.83 Å, O at 1.03 Å, ZnC3HO (out of ZnC3HO2) at 1.26 Å and CO at 1.55 Å beneath it as cut"}, "method": {"name": "r²SCAN+rVV10 on a slab, with HSE06 for the band edges that are marked so", "program": "dft", "known_error": "In our tests on ten faces, ionisation energies were on average 0.4 eV off in HSE06 and 0.8 in r²SCAN, and up to 1.1 and 1.7 too low (MgO), and seven faces' affinities 0.3 and 0.4 eV off on average, and up to 0.9 and 1.2; the surface energy is untested."}, "notes": ["Layers, chains or molecules can stay where the learned potential left them, with forces under the limit, so the outer atoms' moves are unsure.", "The cut isn't flat, but goes round some atoms.", "The cut breaks 3.8 Zn–O (1.97 to 2.27 Å) bonds per nm², besides 1.9 H···O (1.98 Å) hydrogen bonds, for the two new faces together.", "The slab is bare and stoichiometric. A learned potential (PET-OMat) chose its cut and starting positions, from which r²SCAN+rVV10 relaxed it, with its middle held. A reconstruction may have been missed.", "The remaining notes are on the crystal's structure and ground state.", "The gap in r²SCAN+rVV10 is typically 20 to 30% too narrow, by our tests."], "caution": "Some of these results are doubtful; see the notes after them.", "values": {"surface_energy_J_per_m2": 0.27, "ionisation_energy_eV": 6.12, "electron_affinity_eV": 3.22, "ionisation_energy_hse06_eV": 6.53, "electron_affinity_hse06_eV": 2.84, "gap_at_face_eV": 2.91, "tensile_surface_stress_averaged_over_directions_N_per_m": -0.1, "outer_atoms_move_out_from_slab_middle_A": {"O": -0.96}}, "structure": {"cell": {"a": 7.463, "b": 8.517, "c": 9.755, "alpha": 68.81, "beta": 77.68, "gamma": 85.86}, "sites": [["Zn", "2i", 0.0336, 0.1458, 0.1134], ["H", "2i", 0.1035, 0.1258, 0.5595], ["H", "2i", 0.1724, 0.5813, 0.9759], ["H", "2i", 0.2554, 0.5138, 0.6967], ["H", "2i", 0.2828, 0.6057, 0.2282], ["H", "2i", 0.3162, 0.8908, 0.0787], ["H", "2i", 0.2473, 0.8074, 0.5998], ["H", "2i", 0.2969, 0.7385, 0.899], ["H", "2i", 0.2783, 0.887, 0.2434], ["H", "2i", 0.3724, 0.0609, 0.3874], ["H", "2i", 0.4144, 0.0375, 0.6422], ["H", "2i", 0.4362, 0.3056, 0.0259], ["H", "2i", 0.4383, 0.1138, 0.0851], ["H", "2i", 0.466, 0.7094, 0.5866], ["C", "2i", 0.1485, 0.1933, 0.802], ["C", "2i", 0.1599, 0.3063, 0.2595], ["C", "2i", 0.153, 0.2523, 0.5312], ["C", "2i", 0.1825, 0.3083, 0.6419], ["C", "2i", 0.1878, 0.3617, 0.382], ["C", "2i", 0.2413, 0.473, 0.6065], ["C", "2i", 0.2525, 0.5238, 0.3449], ["C", "2i", 0.2772, 0.5801, 0.4571], ["C", "2i", 0.3756, 0.8007, 0.5233], ["C", "2i", 0.4684, 0.9704, 0.4439], ["O", "2i", 0.0816, 0.164, 0.2984], ["O", "2i", 0.1283, 0.2613, 0.8999], ["O", "2i", 0.146, 0.0364, 0.8315], ["O", "2i", 0.1881, 0.6874, 0.8901], ["O", "2i", 0.2151, 0.3968, 0.1248], ["O", "2i", 0.2669, 0.9579, 0.141], ["O", "2i", 0.3362, 0.7421, 0.411], ["O", "2i", 0.479, 0.7884, 0.9644]], "relaxed_in": "r²SCAN+rVV10", "starting_structure": "a measured one from the Crystallography Open Database", "slab": {"atoms": 192, "thickness_A": 16.2, "surface_cell": {"a": 9.76, "b": 11.72, "gamma": 113.5}}}, "ground_state": {"method": "r²SCAN+rVV10", "program": "dft", "energy_above_hull_meV_per_atom": 138, "magnetic_order": "none"}, "notes_on_the_results": {"notes": ["Relaxing moves H atoms by up to 1.6 Å, so the values are of a face that has rearranged, and may no longer end as it was cut.", "Another cut of this face gives 0.22 J/m², as the mean of its two sides."]}, "run_times": {"this_property": ["The learned potential PET-OMat, first guess at the structure, which DFT may not use (64 atoms): 37 s on 4 vCPUs (AMD EPYC).", "The learned potential PET-OMat, screening and relaxations of candidate slabs, 4 runs: from 7.6 min (at most 128 atoms, 1 face) to 32 min (at most 128 atoms, 7 faces) on 16 vCPUs (AMD EPYC), summing to 74 min.", "r²SCAN+rVV10 single point, 16 runs: from 11 s (64 atoms, 36 k-points) to 2.6 min (192 atoms, 6 k-points, cell with vacuum) on 16 vCPUs, summing to 12 min.", "r²SCAN+rVV10 relaxation in a fixed cell, 8 runs (cell with vacuum): from 59 s (128 atoms, 6 k-points, 16 steps) to 3.1 min (192 atoms, 6 k-points, 12 steps) on 16 vCPUs, summing to 15 min.", "r²SCAN+rVV10 single point with band energies, 6 runs: from 6 s (64 atoms, 18 k-points, bands at 1 k-point) to 3.4 min (192 atoms, 9 k-points, bands at 20 k-points, cell with vacuum) on 16 vCPUs, summing to 9.6 min.", "HSE06 single point with band energies (64 atoms, 18 k-points, bands at 4 k-points): 28 s on 32 vCPUs (Intel Xeon).", "HSE06 single point, 4 runs (128 atoms, 4 k-points, cell with vacuum): 92 s to 2.5 min each on 16 vCPUs, summing to 7.9 min.", "Together these used 32 vCPU-hours.", "These runs were for 4 cuts of its faces together."]}}